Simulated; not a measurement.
{"formula": "BaAs", "space_group": "Immm", "property": "Bader charges", "method": {"name": "r²SCAN+rVV10, with Bader's analysis of the density", "program": "our DFT code", "known_error": "In our tests on over 100 crystals, our DFT code's and VASP's mean charges of an element differed by 0.01 e in the median, and by about 0.3 e at most, in perchlorates, where our DFT code's match a calculation with all the electrons."}, "notes": ["A Bader charge is not an oxidation state: in a salt it's usually smaller, and in an alloy it also counts how the atoms share the space.", "Our own script averages the atoms' charges, and gives any maximum of the density on a bond between two like atoms of a non-metal or metalloid to those atoms."], "caution": "The crystal's structure or ground state is in some doubt; see the notes after the results.", "values": {"mean_charges_e": {"Ba": 1.3, "As": -1.3}, "mean_basin_volumes_Å3": {"Ba": 31.6, "As": 43.3}}, "structure": {"cell": {"a": 4.859, "b": 7.247, "c": 8.543}, "sites": [["Ba", "4i", 0, 0, 0.2706], ["As", "4g", 0, 0.3293, 0]], "relaxed_in": "r²SCAN+rVV10", "starting_structure": "a calculated one from the Open Quantum Materials Database"}, "ground_state": {"method": "r²SCAN+rVV10", "program": "our DFT code", "energy_above_hull_meV_per_atom": 48, "magnetic_order": "none"}, "notes_on_the_results": {"notes": ["The remaining notes are on the crystal's structure and ground state.", "Another structure of this formula, one built by analogy with a form of SrAs, in space group P-62m, lies 47 meV per atom below the crystal.", "In r²SCAN+rVV10, a gap as narrow as this crystal's is often half the real one, or less."]}, "run_times": {"this_property": ["Our DFT code, r²SCAN+rVV10 single point with Bader charges (4 atoms, 288 k-points): 16 s on 4 vCPUs (AMD EPYC)."]}}